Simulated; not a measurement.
{"formula": "Ba3BiFe2O8", "space_group": "P-3m1", "property": "magnetocrystalline anisotropy and orbital moments", "method": {"name": "r²SCAN with spin–orbit coupling, in the projected form, by second variation", "program": "dft", "known_error": "On insulators with first-row d³ or high-spin d⁵ ions in our tests, it missed the measured anisotropy by up to 0.35 meV per magnetic atom. On eight of those in the DFT code, second variation missed by up to 0.13 meV, which was half of that crystal's measured value, and gave the wrong sign for one with a tiny anisotropy. r²SCAN has no unique form for spins that can tilt. On 60 random magnets with small cells, in the DFT code but with older PAW data and coarser k-meshes, the spin–orbit part in its multicollinear form, which we trust less, differed from the projected form's by a median of 21%, and had the other sign for 6. In the projected form, second variation came within 10% of self-consistent runs for 56 of the 58 of those that had both."}, "notes": ["In the calculated order, spins are opposed in all of the Fe–Fe pairs at 4.69 Å and in none at 5.58 Å. The real crystal's pattern can be another.", "With so heavy an element, second variation can be a third off a self-consistent result.", "The anisotropy is for 0 K, and includes the dipolar energy. We haven't tested the orbital moments against measurements.", "An element's sites are numbered as they come in the structure.", "The remaining notes are on the crystal's structure and ground state.", "In our tests on oxides, the gap in r²SCAN with a U missed measured ones by 0.5 eV on average, and was about as often too wide as too narrow.", "r²SCAN+U can choose the wrong magnetic order, or give one to a crystal that really has none."], "caution": "Some of these results are doubtful; see the notes after them.", "values": {"anisotropy_constant_MJ_per_m3": -0.12, "anisotropy_energy_meV_per_magnetic_atom": -0.088, "easy_plane_at_right_angles_to": "c", "direction_is_clear_of_the_known_error": false, "orbital_moments_μB": {"spins along c": {"Bi": 0.008, "Fe": 0.015, "O1": -0.001}, "spins along a": {"Bi": 0.008, "Fe": 0.015, "O1": 0.003}}}, "structure": {"cell": {"a": 5.978, "c": 7.561}, "sites": [["Ba", "1a", 0, 0, 0], ["Ba", "2d", "1/3", "2/3", 0.3421], ["Bi", "1b", 0, 0, 0.5], ["Fe", "2d", "1/3", "2/3", 0.7898], ["O", "2d", "1/3", "2/3", 0.0252], ["O", "6i", 0.1686, 0.8314, 0.6829]], "relaxed_in": "r²SCAN+U (U = 2.5 eV on Fe)", "starting_structure": "a calculated one from the Alexandria database"}, "ground_state": {"method": "r²SCAN+U", "program": "dft", "energy_above_hull_meV_per_atom": 74, "magnetic_order": "antiferromagnetic"}, "notes_on_the_results": {"notes": ["Spin–orbit coupling is added to the collinear state by second variation. In r²SCAN the spin moments within atomic spheres are Bi ±0.05, Fe ±3.39, O1 ±0.24, O2 ±0.09 μB. This calculation leaves out the U, so its moments and gap differ from the ground state's. Without spin–orbit coupling, and on a rough k-mesh, the gap is about 0.9 eV.", "The spins come out lying in the plane at right angles to c. Along c they cost 0.088 meV per magnetic atom more, so K = −0.121 MJ/m³. In our tests on insulators semilocal functionals have missed by as much as this K, so which direction is easiest is in some doubt.", "In meV per magnetic atom, the energy along a less that along c is made of −0.084 from spin–orbit coupling in second variation and −0.004 from the dipolar fields between the atoms (without a sample's shape). Half the change in each element's spin–orbit energy is Ba +0.057, Bi −0.002, Fe −0.080, O −0.025. That splits what two elements cause together equally between them, and would add up to the first part if second order were exact. Here the shares add up to −0.051, which is far from it, so they are at best a rough guide to which element causes the anisotropy.", "Orbital moments are means over a site's atoms, projected on orthogonalised (Löwdin) atomic orbitals, in second variation, and positive where parallel to the atom's spin.", "The dipolar part is summed over the spin density of the run without spin–orbit coupling. It leaves out each atom's field on itself, taking an atom to be all the points that lie nearest to it. With touching spheres as the atoms, it would be −0.019 meV per magnetic atom, in place of −0.004.", "In its projected form, r²SCAN sees the spin density only along the direction that is being tested, so a tilt of the spins away from that direction has no exchange field.", "The finest k-mesh has 400 points, with a smearing of 0.05 eV. The directions are compared by their free energies at that smearing. The PAW data and the cutoff, of 594 eV, are the defaults of the DFT code."]}, "run_times": {"this_property": ["r²SCAN single point, 2 runs (28 atoms, spin-polarised): 14 s (50 k-points) and 15 s (36 k-points) on 8 vCPUs (Intel Xeon).", "NumPy and SciPy, dipolar sum over the spin density: 12 s on 8 vCPUs (Intel Xeon).", "r²SCAN single point with force-theorem magnetic anisotropy, continued from the converged state, 2 runs (28 atoms, 50 k-points, spin-polarised): 85 s and 3.2 min (400-point k-mesh for the non-self-consistent bands) on 8 vCPUs (Intel Xeon).", "Together these used 42 vCPU-minutes."]}}